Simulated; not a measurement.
{"formula": "Ba2Pd6As3", "space_group": "P-62m", "property": "plasma frequency and Fermi velocity", "method": {"name": "r²SCAN", "program": "The DFT code and BoltzTraP2 26.3.1", "known_error": "In our tests on 28 metals, its plasma frequencies missed the measured ones by 13% in the median and were mostly too high, most of all in the magnets Fe and FeSn, at 1.7 and 2.6 times the measured."}, "notes": ["BoltzTraP2 interpolated the bands from 96 irreducible k-points. The sums over the Fermi surface are at 300 K, without spin–orbit coupling. The plasma frequency is Drude's, unscreened. All electrons are taken to have one mean free path λ, which isn't calculated. Correlations that make electrons heavier are left out."], "structure": {"cell": {"a": 7.658, "c": 4.494}, "sites": [["Ba", "2c", "1/3", "2/3", 0], ["Pd", "3f", 0.2034, 0, 0], ["Pd", "3g", 0.7121, 0, 0.5], ["As", "3g", 0.3544, 0, 0.5]], "relaxed_in": "r²SCAN", "starting_structure": "a calculated one from the Alexandria database"}, "values": {"plasma_frequency_eV": 2.44, "rms_fermi_velocity_1e5_m_per_s": 4.47, "resistivity_times_mean_free_path_1e-16_ohm_m2": 38.5, "lowest_plasma_frequency_eV": 2.31, "highest_plasma_frequency_eV": 2.68, "resistivity_times_mean_free_path_along_best_axis_1e-16_ohm_m2": 27.6, "resistivity_times_mean_free_path_along_worst_axis_1e-16_ohm_m2": 47.8}, "ground_state": {"method": "r²SCAN", "program": "dft", "energy_above_hull_meV_per_atom": 52, "magnetic_order": "none"}, "notes_on_the_results": {"notes": ["The plasma frequency is 2.31 eV in the ab plane and 2.68 along c, with a root mean square of 2.44. On their own k-mesh, these sums have 0.24 states per eV and atom at the Fermi level.", "The resistivity times λ is 47.8 × 10⁻¹⁶ Ω m² in the ab plane and 27.6 along c, with a harmonic mean of 38.5."]}, "run_times": {"this_property": ["r²SCAN single point with band energies (11 atoms, 225 k-points, bands at 42 k-points): 24 s on 4 vCPUs (AMD EPYC).", "r²SCAN single point with band energies, 2 runs (11 atoms, 225 k-points): 17 s (bands at 96 k-points) and 38 s (bands at 320 k-points) on 16 vCPUs (AMD EPYC).", "BoltzTraP2, band interpolation and Boltzmann transport, 2 runs (11 atoms, 5 bands): 3 s (96 irreducible k-points) and 4 s (42 irreducible k-points) on 4 vCPUs (AMD EPYC).", "Together these used 17 vCPU-minutes."]}}